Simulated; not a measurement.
{"formula": "Sc2GeTe4", "space_group": "C2/m", "property": "spin–orbit splittings at the band edges", "method": {"name": "r²SCAN with spin–orbit coupling", "program": "dft", "known_error": "In our tests on 11 semiconductors with no atom heavier than tellurium, r²SCAN's split-off energies were typically 5% under the measured ones (in Carrier and Wei, arXiv:cond-mat/0403409), while its gaps are usually too narrow, and its spin splittings have had only one test against measurement (Sakano et al., arXiv:1205.3005)."}, "notes": ["The bands, and so the gap, were made self-consistent with spin–orbit coupling, with no atom moved.", "The crystal has an inversion, which with time reversal keeps every level twofold, so no band's spins are split.", "Coordinates of k are in the reciprocal axes of the conventional cell.", "The remaining notes are on the crystal's structure and ground state.", "With spin–orbit coupling a gap in r²SCAN+rVV10 is usually too narrow, so it needn't be nearer the real one than the gap without."], "caution": "The crystal's structure or ground state is in some doubt; see the notes after the results.", "structure": {"cell": {"a": 15.413, "b": 4.14, "c": 7.206, "beta": 116.28}, "sites": [["Sc", "4i", 0.2593, 0, 0.278], ["Ge", "2a", 0, 0, 0], ["Te", "4i", 0.121, 0, 0.4558], ["Te", "4i", 0.3653, 0, 0.0246]], "relaxed_in": "r²SCAN+rVV10", "starting_structure": "a calculated one from the Alexandria database"}, "values": {"r²SCAN_gap_without_the_coupling_eV": 0.47, "r²SCAN_gap_with_the_coupling_eV": 0.35, "valence_top_at": "zone-boundary point k = (1, 0, 0)", "conduction_bottom_at": "zone-boundary point k = (0.5, 0.5, −0.5)", "valence_spin_splitting_meV": 0, "valence_spin_splitting_coefficient_α_eV_Å": 0, "conduction_spin_splitting_meV": 0, "conduction_spin_splitting_coefficient_α_eV_Å": 0}, "ground_state": {"method": "r²SCAN+rVV10", "program": "dft", "energy_above_hull_meV_per_atom": 52, "magnetic_order": "none"}, "notes_on_the_results": {"notes": ["Without the coupling, neither edge is a threefold level that lies clear of the other bands, so no split-off energy is given.", "The remaining notes are on the crystal's structure and ground state.", "In r²SCAN+rVV10, a gap as narrow as this crystal's is often half the real one, or less."]}, "run_times": {"this_property": ["r²SCAN single point, 2 runs (7 atoms): 5 s (48 k-points) and 9 s (200 k-points) on 4 vCPUs (AMD EPYC).", "r²SCAN single point with band energies (7 atoms, 135 k-points, bands at 205 k-points): 9 s on 16 vCPUs (AMD EPYC).", "r²SCAN single point with band energies, 2 runs (7 atoms, 135 k-points): 10 s (bands at 52 k-points) and 10 s (bands at 35 k-points) on 4 vCPUs (AMD EPYC).", "r²SCAN+SOC single point with band energies (7 atoms, 80 k-points, with a search for the band edges): 71 s on 16 vCPUs (AMD EPYC).", "Together these used 24 vCPU-minutes."]}}